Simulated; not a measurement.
{"title": "On LaF₃(0001), one La atom takes 3 tfac in exchange for the surface's halide", "sort": "ligand exchange", "process": "A model of a step in thermal atomic layer etching. Materials and reagents are varied systematically, so this pair needn't be a known or workable etch.", "surface": "LaF₃(0001). The reacting atom is one of the top La atoms, chosen for its low coordination. It starts with 9 F as neighbours, of which no F is terminal.", "notation": "Each energy is that of its equation's right side less the left, so it's negative where energy is released. What isn't in square brackets is a gas. tfac is trifluoroacetylacetonate.", "series": [{"series": "On fluorides and fluorinated surfaces, a metal atom takes 3 tfac in exchange for the surface's halide", "what_changes": "the surface", "here": "LaF₃(0001)"}, {"series": "On LaF₃(0001), one La atom takes 3 of an anionic ligand in exchange for the surface's halide", "what_changes": "the ligand", "here": "tfac"}, {"series": "On LaF₃(0001), one La atom takes one tfac after another", "what_changes": "their number", "here": 3}, {"series": "On fluorides and fluorinated surfaces, a metal atom takes as many tfac as its valence", "what_changes": "the surface", "here": "LaF₃(0001)"}], "method": {"slab": "The slab was cut from the crystal, at r²SCAN+rVV10's lattice, as a stoichiometric and nonpolar one whose ending the learned potential PET-MAD chose. Both its sides were relaxed in r²SCAN+rVV10 before its lowest atoms were held. For this record DFT relaxed all but the 24 held atoms of the slab's 108 (La₂₇F₈₁), in a periodic cell of 12.39 by 12.39 Å at 60° (1.33 nm²) that is 30 Å high.", "dft": "Plane-wave PAW DFT in our DFT code, with a cutoff of 570 eV (around which the plane waves fade out), the Γ point alone, Gaussian smearing of 0.02 eV and a dipole correction. Each gas is one molecule in a box, at the same cutoff. Structures were converged on r²SCAN+rVV10's own forces, to 0.03 eV/Å unless a doubt says otherwise, by our optimiser, in which a learned potential only chooses the next point. Each energy is then a single point with a search for lower electronic states, magnetic ones included. The values in HSE06-D3(BJ), rev-vdW-DF2, RPBE and ωB97M-V are such single points on r²SCAN+rVV10's structures, and not those methods' own minima or saddles. RPBE has no dispersion term, so can put a state that dispersion binds, as it does a large adsorbed molecule, far too high.", "search": "Each changed surface was searched with the potential PET-MAD-S 1.6, learned from r²SCAN without spin, with D3(BJ) added, in 432 to 528 relaxations from random starts, short hot dynamics, ligands placed anew and hops of anions. Only forms in which every ligand is whole and bonded to the reacting atom, and no other metal atom has moved by over 1.6 Å, were counted. Those counts include a deeper search, from new starts and with more moves of anions, for the surface with 2 tfac on its La atom and 2 F fewer, the surface with 3 tfac on its La atom and 3 F fewer and the surface without its La atom and 3 F. The vacancy was also searched without the limit on moves, which gained 0.1 eV at most. More starts were then made from these states' forms and their relatives' (with other ligands, or more or fewer, on this slab or a like one), and most were first relaxed and ranked with a second learned potential. Such a start led DFT to the given form of [the surface with 2 tfac on its La atom and 2 F fewer]. This record's counts and times leave out that ranking, and the starts that weren't kept. Molecules' shapes and spins were searched with the learned potential OrbMol-v2. DFT relaxed the lowest one or few of each, and its own lowest is given. A lower form may exist.", "crystal": "The bulk crystal is LaF₃ in the space group P-3c1, relaxed in r²SCAN+rVV10, with a 4×4×3 mesh of k-points."}, "known_errors": ["This sort missed our check against the temperatures at which chlorosilanes and TiCl₄ begin to etch fluoride powders, which tests only an order. Over 17 cases, the energy of an atom's whole removal from one flat face in r²SCAN+rVV10 put 28 of 38 like pairs (74%) in the measured order, where the mark was 75% and chance gives 50%. Those cases rest on seven slabs, and no other ligand or sort of surface was tested.", "A search with twice the effort and another seed led DFT to a form of one of the changed surfaces over 0.1 eV lower in 11 of 46 repeated cases (by up to 1.33 eV). Those repeats were made without any deeper search. On halides, slabs with 1.5 to 2.1 times the atoms changed 12 cases' energies by 0.076 eV on average (2.1% of their mean size), and by at most 0.22. VASP, on the same structures and where it found the same total moments, changed 26 cases' energies by 0.035 eV on average (1.3% of their mean size), and by at most 0.18. A finer k-mesh changed 24 cases' energies by 0.007 eV on average (0.2% of their mean size), and by at most 0.08.", "With two or more ligands on the atom, one search alone can miss a far lower form. ", "Molecules and crystals passed our check of the changes between like cases, against measured or tabulated enthalpies, which include the vibrations that these energies lack. r²SCAN+rVV10's mean errors, with their shares of the enthalpies' mean size, were 0.17 eV (5%) for 19 sublimations of halides, 0.10 eV (9%) for 13 gaseous dimers and adducts, 0.31 eV (33%) for 9 gas reactions that each exchange two to four F for Cl (half of it from InF₃ alone) and 0.33 eV (35%) for 4 reactions that form gaseous acetylacetonates. In the first two groups its values mostly lie above the enthalpies. On r²SCAN+rVV10's structures the four shares were 4, 8, 50 and 52% in HSE06-D3(BJ); 11, 10, 39 and 46% in rev-vdW-DF2; 43, 42, 41 and 53% in RPBE; 4, 5, 35 and 24% in ωB97M-V.", "Energies are electronic ones, extrapolated to no smearing, with no zero-point, thermal or entropy terms and no spin–orbit coupling. They hold for this slab and coverage, and the slab's size wasn't varied for this case.", "These are differences between minima. No barrier was calculated, nor any decomposition of the ligands, and each gas is the one written molecule, though some would condense or form larger ones."], "doubts": ["Some of these results are doubtful; see the notes after them."], "values": [{"quantity": "energy to take up the last ligand from its acid", "definition": "[the surface with 2 tfac on its La atom and 2 F fewer] + Htfac → [the surface with 3 tfac on its La atom and 3 F fewer] + HF", "eV": {"r²SCAN+rVV10": 0.51, "rev-vdW-DF2": 0.57, "ωB97M-V": 0.38}}, {"quantity": "energy for the atom to leave with its ligands", "definition": "[the surface with 3 tfac on its La atom and 3 F fewer] → [the surface without its La atom and 3 F] + La(tfac)₃", "eV": {"r²SCAN+rVV10": 5.16, "HSE06-D3(BJ)": 4.62, "rev-vdW-DF2": 3.98, "RPBE": -1.07, "ωB97M-V": 5.45}, "agreement": "The 4 methods with dispersion agree on the sign, and span 1.47 eV, or 28% of r²SCAN+rVV10's value. RPBE, without dispersion, has the opposite sign to r²SCAN+rVV10."}, {"quantity": "energy for the atom to leave as its plain halide", "definition": "[the starting surface] → [the surface without its La atom and 3 F] + LaF₃", "eV": {"r²SCAN+rVV10": 6.3, "HSE06-D3(BJ)": 5.88, "rev-vdW-DF2": 5.32, "RPBE": 3.04, "ωB97M-V": 6.5}, "agreement": "The 4 methods with dispersion agree on the sign, and span 1.18 eV, or 19% of r²SCAN+rVV10's value. RPBE, without dispersion, has the same sign as r²SCAN+rVV10."}, {"quantity": "energy of the whole removal from this site", "definition": "[the starting surface] + 3 Htfac → [the surface without its La atom and 3 F] + La(tfac)₃ + 3 HF", "eV": {"r²SCAN+rVV10": 5.44, "HSE06-D3(BJ)": 4.83, "rev-vdW-DF2": 4.68, "RPBE": 2.84, "ωB97M-V": 5.28}, "agreement": "The 4 methods with dispersion agree on the sign, and span 0.76 eV, or 14% of r²SCAN+rVV10's value. RPBE, without dispersion, has the same sign as r²SCAN+rVV10."}, {"quantity": "energy of the whole removal from the bulk crystal", "definition": "[one La atom's share of the bulk crystal] + 3 Htfac → La(tfac)₃ + 3 HF", "eV": {"r²SCAN+rVV10": 3.71, "HSE06-D3(BJ)": 3.37, "rev-vdW-DF2": 3.28, "RPBE": 2.18, "ωB97M-V": 3.51}, "agreement": "The 4 methods with dispersion agree on the sign, and span 0.43 eV, or 12% of r²SCAN+rVV10's value. RPBE, without dispersion, has the same sign as r²SCAN+rVV10."}], "notes": ["In the search for the surface with 2 tfac on its La atom and 2 F fewer, the learned potential met a form 0.23 eV below the given one, in which a ligand was no longer bonded to the reacting atom, and which DFT didn't calculate. That form was passed over, so the state may be metastable.", "In the search for the surface with 3 tfac on its La atom and 3 F fewer, the learned potential met a form 0.92 eV below its own lowest, in which a ligand was no longer bonded to the reacting atom, and which DFT didn't calculate. That form was passed over, so the state may be metastable.", "With 3 tfac, a ligand is mainly bonded to a neighbouring La atom."], "states": {"about": "All of these are r²SCAN+rVV10's, unless a key names another method. An atom's number is its place in the cell, and a bonded neighbour is any atom within about 1.3 times the sum of the covalent radii. A slab's gap and edges are those of the whole thin slab at its k-points, surface states and underside included, so they aren't the material's own. Where a molecule has no bound empty level, its LUMO is a state of its box. The dipole is the whole cell's, and is positive where its positive end is on top. Numbers differ from state to state. Positions are those of the reacting atom, its ligands and their bonded neighbours, or of the atoms around a vacancy, with the vacuum along +z.", "each": [{"state": "the starting surface", "formula": "La₂₇F₈₁", "bonded_neighbours_Å": {"La27": "9 F at 2.37 to 2.97"}, "bonds_that_tie_it_to_the_surface_Å": {"La27": [2.37, 2.41, 2.42, 2.43, 2.48, 2.49, 2.51, 2.59, 2.97]}, "bader_charges_e": {"La27": 2.39}, "gap_eV": {"r²SCAN+rVV10": 6.93, "HSE06-D3(BJ)": 9.03}, "band_edges_from_the_vacuum_eV": {"r²SCAN+rVV10": {"highest_filled": -8.97, "lowest_empty": -2.04}, "HSE06-D3(BJ)": {"highest_filled": -10.04, "lowest_empty": -1.01}}, "dipole_e_Å": 0.01, "positions_Å": "La27 4.07 2.27 14.47; F65 6.55 1.16 13.26; F75 4.26 2.13 12.07; F83 3.93 4.47 13.26; F84 1.91 1.52 13.26; F85 4.13 0.00 13.67; F86 2.06 3.58 15.10; F87 6.19 3.58 14.66; F98 5.65 0.96 15.67; F99 2.54 0.83 15.67"}, {"state": "the surface with 2 tfac on its La atom and 2 F fewer", "formula": "La₂₇C₁₀H₈O₄F₈₅", "other_starts_relaxed_by_dft_lie_higher_by_eV": [0.05, 0.05, 0.05, 0.06], "bonded_neighbours_Å": {"La27": "8 F at 2.39 to 2.84, O121 2.61, O107 2.69"}, "bonds_that_tie_it_to_the_surface_Å": {"La27": [2.39, 2.4, 2.44, 2.45, 2.45, 2.58, 2.83]}, "ligands'_bonds_to_metal_atoms_Å": ["tfac: O107–La14 2.70, O107–La27 2.69, F112–La27 2.84, O116–La14 2.42", "tfac: O121–La19 2.93, O121–La27 2.61, F126–La7 2.77, O130–La22 2.58"], "rise_from_its_starting_place_Å": 0.04, "bader_charges_e": {"La27": 2.39, "O107": -1.25, "O116": -1.24, "O121": -1.27, "O130": -1.24, "sum over the ligands": -1.6}, "gap_eV": {"r²SCAN+rVV10": 3.47, "HSE06-D3(BJ)": 4.34}, "dipole_e_Å": 0.63}, {"state": "the surface with 3 tfac on its La atom and 3 F fewer", "formula": "La₂₇C₁₅H₁₂O₆F₈₇", "other_starts_relaxed_by_dft_lie_higher_by_eV": [0.04, 0.07, 0.08], "bonded_neighbours_Å": {"La27": "F83 2.41, F85 2.42, F84 2.47, F74 2.50, F95 2.52, F64 2.60, F96 2.82, O143 2.43, O120 2.73"}, "bonds_that_tie_it_to_the_surface_Å": {"La27": [2.41, 2.42, 2.47, 2.5, 2.52, 2.6, 2.82]}, "ligands'_bonds_to_metal_atoms_Å": ["tfac: O106–La5 2.69, O106–La15 2.70, O106–La27 3.10, F110–La15 2.67, O115–La5 2.58, O115–La22 2.67", "tfac: O120–La7 2.57, O120–La27 2.73, O129–La19 2.40", "tfac: O134–La22 2.39, O143–La27 2.43"], "rise_from_its_starting_place_Å": 0.13, "bader_charges_e": {"La27": 2.4, "O106": -1.26, "O115": -1.26, "O120": -1.26, "O129": -1.24, "O134": -1.24, "O143": -1.25, "sum over the ligands": -2.35}, "gap_eV": {"r²SCAN+rVV10": 2.88, "HSE06-D3(BJ)": 3.69}, "band_edges_from_the_vacuum_eV": {"r²SCAN+rVV10": {"highest_filled": -6.0, "lowest_empty": -3.12}, "HSE06-D3(BJ)": {"highest_filled": -6.42, "lowest_empty": -2.74}}, "dipole_e_Å": 0.5, "positions_Å": "La5 1.94 6.05 14.42; La7 6.22 -1.24 14.46; La15 0.12 2.29 14.43; La19 8.45 2.51 14.49; La22 6.06 6.06 14.56; La27 4.24 2.23 14.61; F64 6.36 1.12 13.59; F74 4.51 2.41 12.13; F83 4.04 -0.07 13.91; F84 2.20 1.90 13.26; F85 6.21 3.63 14.40; F95 3.77 4.52 13.65; F96 1.97 0.87 15.57; O106 1.87 3.78 15.85; C107 1.63 4.28 17.00; C108 0.44 3.68 17.79; F109 -0.32 4.59 18.38; F110 -0.37 2.96 16.96; F111 0.86 2.82 18.73; C112 2.27 5.30 17.68; C113 3.39 6.05 17.24; C114 3.92 7.13 18.13; O115 3.89 5.91 16.09; H116 1.85 5.57 18.64; H117 3.93 6.83 19.18; H118 4.91 7.45 17.81; H119 3.23 7.98 18.03; O120 5.21 0.29 16.26; C121 5.51 0.09 17.48; C122 4.63 -0.94 18.21; F123 4.51 -0.69 19.53; F124 3.38 -0.97 17.70; F125 5.15 -2.18 18.09; C126 6.55 0.63 18.22; C127 7.47 1.58 17.69; C128 8.68 1.96 18.49; O129 7.32 2.09 16.56; H130 6.67 0.30 19.24; H131 8.56 1.78 19.56; H132 8.94 3.00 18.29; H133 9.52 1.35 18.14; O134 6.53 5.26 16.75; C135 6.49 5.01 17.98; C136 7.49 5.87 18.80; F137 8.75 5.56 18.47; F138 7.31 7.17 18.52; F139 7.37 5.72 20.13; C140 5.69 4.12 18.67; C141 4.73 3.24 18.09; C142 3.88 2.46 19.05; O143 4.54 3.10 16.86; H144 5.77 4.09 19.74; H145 3.27 1.72 18.51; H146 4.49 1.96 19.80; H147 3.21 3.14 19.58"}, {"state": "Htfac", "formula": "C₅H₅O₂F₃", "bonded_neighbours_Å": {"H1": "O11 1.02"}, "bader_charges_e": {"H1": 0.65, "O11": -1.19}}, {"state": "HF", "formula": "HF", "bonded_neighbours_Å": {"H1": "F2 0.92"}, "bader_charges_e": {"H1": 0.72, "F2": -0.72}}, {"state": "the surface without its La atom and 3 F", "formula": "La₂₆F₇₈", "other_starts_relaxed_by_dft_lie_higher_by_eV": [0.05, 0.15], "bonded_neighbours_Å": {"F82": "La15 2.37, La26 2.47, La14 2.67", "F73": "La25 2.37, La26 2.58, La24 2.66", "F81": "La5 2.45, La24 2.46, La22 2.61", "F94": "La7 2.43, La19 2.55, La25 2.61", "F84": "La19 2.33, La22 2.37", "F83": "La7 2.31, La14 2.42", "F95": "La14 2.32, La15 2.37", "La15": "8 F at 2.37 to 2.96"}, "gap_eV": {"r²SCAN+rVV10": 6.39, "HSE06-D3(BJ)": 8.53}, "dipole_e_Å": 0.2, "positions_Å": "La15 0.14 2.26 14.46; F73 4.30 2.24 11.92; F81 4.04 4.77 13.41; F82 2.01 1.29 13.35; F83 4.10 -0.75 15.29; F84 -5.83 3.83 15.07; F94 6.53 1.07 13.49; F95 1.17 0.60 15.81"}, {"state": "La(tfac)₃", "formula": "LaC₁₅H₁₂O₆F₉", "bonded_neighbours_Å": {"La1": "O39 2.40, O25 2.40, O11 2.41, O16 2.41, O2 2.41, O30 2.41"}, "bader_charges_e": {"La1": 2.31, "O2": -1.24, "O11": -1.26, "O16": -1.24, "O25": -1.26, "O30": -1.24, "O39": -1.26}, "homo_lumo_gap_eV": {"r²SCAN+rVV10": 3.47, "HSE06-D3(BJ)": 4.32}, "positions_Å": "La1 10.33 11.78 11.69; O2 8.96 13.53 12.62; C3 8.89 14.14 13.72; C4 7.82 15.24 13.74; F5 7.75 15.89 14.91; F6 8.05 16.14 12.78; F7 6.61 14.70 13.51; C8 9.66 13.94 14.86; C9 10.67 12.96 14.93; C10 11.46 12.80 16.20; O11 10.97 12.19 13.97; H12 9.47 14.55 15.73; H13 11.42 11.76 16.52; H14 12.51 13.02 15.99; H15 11.10 13.44 17.00; O16 10.05 12.48 9.40; C17 10.79 12.96 8.50; C18 10.06 13.18 7.16; F19 10.85 13.69 6.21; F20 9.03 14.01 7.33; F21 9.58 12.01 6.71; C22 12.14 13.28 8.59; C23 12.89 13.12 9.77; C24 14.34 13.49 9.78; O25 12.40 12.66 10.85; H26 12.63 13.68 7.71; H27 14.93 12.61 10.05; H28 14.50 14.23 10.57; H29 14.68 13.88 8.83; O30 11.23 9.55 11.77; C31 10.76 8.38 11.69; C32 11.83 7.28 11.78; F33 11.33 6.04 11.68; F34 12.48 7.37 12.95; F35 12.73 7.43 10.80; C36 9.43 8.00 11.53; C37 8.38 8.94 11.44; C38 6.97 8.46 11.25; O39 8.55 10.19 11.51; H40 9.20 6.95 11.47; H41 6.58 8.86 10.32; H42 6.35 8.86 12.05; H43 6.90 7.37 11.24"}, {"state": "LaF₃", "formula": "LaF₃", "bonded_neighbours_Å": {"La1": "F2 2.10, F3 2.10, F4 2.10"}, "bader_charges_e": {"La1": 2.24, "F4": -0.75}}]}, "notes_on_the_results": {"doubts": ["In the surface with 2 tfac on its La atom and 2 F fewer the ligands come within 2.9 Å of their periodic images, so its energy is that of a crowded layer."]}, "run_times": ["r²SCAN+rVV10 relaxation in our DFT code, with the learned potential PET-MAD choosing the steps, 16 runs (104 to 147 atoms): 36 to 379 s each on 16 vCPUs (AMD EPYC, AMD EPYC 9755, Intel Xeon).", "r²SCAN+rVV10 single point in our DFT code, with a search for lower electronic states, 16 runs (104 to 147 atoms): 54 to 214 s each on 16 vCPUs (AMD EPYC, AMD EPYC 9755, Intel Xeon).", "search for low forms with the learned potential PET-MAD and D3(BJ), 9 runs (104 to 147 atoms): 1,520 to 5,519 s each on 16 vCPUs (AMD EPYC, Intel Xeon).", "search for low forms with the learned potential PET-MAD and D3(BJ) (108 atoms): 1,878 s on 32 vCPUs (AMD EPYC).", "rev-vdW-DF2 single point in our DFT code, with a search for lower electronic states, 5 runs (104 to 147 atoms): 42 to 219 s each on 16 vCPUs (AMD EPYC, AMD EPYC 9755, Intel Xeon).", "RPBE single point in our DFT code, with a search for lower electronic states, 5 runs (104 to 147 atoms): 34 to 150 s each on 16 vCPUs (AMD EPYC, AMD EPYC 9755, Intel Xeon).", "HSE06-D3(BJ) single point in our DFT code, with a search for lower electronic states, 4 runs (104 to 147 atoms): 15 to 26 s each on one H100.", "ωB97M-V single point in our DFT code, with a search for lower electronic states, 3 runs (104 to 108 atoms): 33 to 36 s each on one H200.", "ωB97M-V single point in our DFT code, with a search for lower electronic states, 2 runs (134 to 147 atoms): 50 to 56 s each on one H100.", "search for a molecule's low forms with the learned potential OrbMol-v2, 4 runs (2 to 43 atoms): 16 to 318 s each on 8 vCPUs (AMD EPYC).", "r²SCAN+rVV10 relaxation of a molecule in our DFT code, with the learned potential OrbMol-v2 choosing the steps, 4 runs (2 to 43 atoms): 12 to 186 s each on 16 vCPUs (AMD EPYC).", "r²SCAN+rVV10 single point of a molecule in our DFT code, with a search for lower electronic states, 2 runs (15 to 43 atoms): 43 to 180 s each on 16 vCPUs (AMD EPYC, AMD EPYC 9755).", "rev-vdW-DF2 single point of a molecule in our DFT code, with a search for lower electronic states, 2 runs (15 to 43 atoms): 20 to 105 s each on 16 vCPUs (AMD EPYC, AMD EPYC 9755).", "RPBE single point of a molecule in our DFT code, with a search for lower electronic states, 2 runs (15 to 43 atoms): 10 to 66 s each on 16 vCPUs (AMD EPYC, AMD EPYC 9755).", "HSE06-D3(BJ) single point of a molecule in our DFT code, with a search for lower electronic states (15 atoms): 19 s on one H200.", "ωB97M-V single point of a molecule in our DFT code, with a search for lower electronic states (15 atoms): 22 s on one H200.", "r²SCAN+rVV10 single point of a molecule in our DFT code, with a search for lower electronic states, 2 runs (2 to 4 atoms): 30 to 32 s each on 8 vCPUs (AMD EPYC).", "rev-vdW-DF2 single point of a molecule in our DFT code, with a search for lower electronic states, 2 runs (2 to 4 atoms): 18 to 22 s each on 8 vCPUs (AMD EPYC).", "RPBE single point of a molecule in our DFT code, with a search for lower electronic states, 2 runs (2 to 4 atoms): 9 to 13 s each on 8 vCPUs (AMD EPYC).", "HSE06-D3(BJ) single point of a molecule in our DFT code, with a search for lower electronic states, 2 runs (2 to 4 atoms): 19 to 27 s each on 8 vCPUs (AMD EPYC).", "ωB97M-V single point of a molecule in our DFT code, with a search for lower electronic states, 2 runs (2 to 4 atoms): 66 to 84 s each on 8 vCPUs (AMD EPYC).", "HSE06-D3(BJ) single point of a molecule in our DFT code, with a search for lower electronic states (43 atoms): 16 s on one H100.", "ωB97M-V single point of a molecule in our DFT code, with a search for lower electronic states (43 atoms): 64 s on one H100.", "HSE06-D3(BJ) single point in our DFT code, with a search for lower electronic states (104 atoms): 16 s on one H200.", "r²SCAN+rVV10 single point of the bulk crystal in our DFT code, with a search for lower electronic states (24 atoms): 11 s on 16 vCPUs (AMD EPYC).", "rev-vdW-DF2 single point of the bulk crystal in our DFT code, with a search for lower electronic states (24 atoms): 9 s on 16 vCPUs (AMD EPYC).", "RPBE single point of the bulk crystal in our DFT code, with a search for lower electronic states (24 atoms): 9 s on 16 vCPUs (AMD EPYC).", "HSE06-D3(BJ) single point of the bulk crystal in our DFT code, with a search for lower electronic states (24 atoms): 364 s on 16 vCPUs (AMD EPYC).", "ωB97M-V single point of the bulk crystal in our DFT code, with a search for lower electronic states (24 atoms): 36 s on one H200."]}